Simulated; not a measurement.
{"formula": "Cu2O(SeO4)", "space_group": "C2/m", "property": "magnetic ground state among collinear orders", "method": {"name": "r²SCAN+U (U = 3 eV on Cu)", "program": "dft", "known_error": "It can choose the wrong order, or give one to a crystal that really has none, and on three antiferromagnets of divalent Cu in our tests, r²SCAN with a U made the strongest coupling 1.3 to 1.9 times the measured one. Its competing phases and elements may have used one too. Put on one zero, their energies agreed within 0.13 meV per atom in nine of ten, but about one magnetic run in fifty ended in another state."}, "notes": ["The moments are spins alone, and a site's is that within a sphere whose radius is about 0.4 of its atom's shortest bond.", "A label such as Cu1 counts that element's sites, in the structure's order.", "In our tests on ten oxides and oxychlorides of divalent Cu, the gap in r²SCAN with a U missed measured ones by 0.4 eV on average, and was from 1.0 too narrow to 0.4 too wide."], "caution": "Some of these results are doubtful; see the notes after them.", "values": {"magnetic_order": "antiferromagnetic", "kind_of_order_is_decided_in_this_method": true, "net_moment_μB_per_formula_unit": 0.0, "site_moments_μB": {"Cu1": [0.7, -0.7], "Cu2": [0.7, -0.7], "O1": [0.17, -0.17], "O4": [0.05, -0.05, 0.02, -0.02]}, "list_of_orders": [{"order": "the ground state's order (spins opposed in none of the Cu2–Cu2 pairs at 2.85 Å, half of the Cu1–Cu2 pairs at 2.99 Å, none of the Cu1–Cu1 pairs at 4.74 Å and all of the Cu2–Cu2 pairs at 5.17 Å)", "energy_meV_per_magnetic_atom": -8.7}, {"order": "spins opposed in none of the Cu2–Cu2 pairs at 2.85 Å, all of the Cu1–Cu2 pairs at 2.99 Å, none of the Cu1–Cu1 pairs at 4.74 Å and none of the Cu2–Cu2 pairs at 5.17 Å", "energy_meV_per_magnetic_atom": -8.3}, {"order": "spins opposed in none of the Cu2–Cu2 pairs at 2.85 Å, half of the Cu1–Cu2 pairs at 2.99 Å, none of the Cu1–Cu1 pairs at 4.74 Å and none of the Cu2–Cu2 pairs at 5.17 Å", "energy_meV_per_magnetic_atom": -7.7}, {"order": "spins opposed in all of the Cu2–Cu2 pairs at 2.85 Å, none of the Cu1–Cu2 pairs at 2.99 Å, all of the Cu1–Cu1 pairs at 4.74 Å and all of the Cu2–Cu2 pairs at 5.17 Å", "energy_meV_per_magnetic_atom": -6.0}, {"order": "parallel spins", "energy_meV_per_magnetic_atom": 0}]}, "structure": {"cell": {"a": 9.475, "b": 6.396, "c": 7.856, "beta": 121.6}, "sites": [["Cu", "4e", 0.25, 0.25, 0], ["Cu", "4i", 0.0637, 0, 0.2088], ["Se", "4i", 0.3998, 0, 0.6835], ["O", "4i", 0.1527, 0, 0.0258], ["O", "4i", 0.286, 0, 0.4394], ["O", "4i", 0.2986, 0, 0.7992], ["O", "8j", 0.0213, 0.2895, 0.7471]], "relaxed_in": "r²SCAN+U (U = 3 eV on Cu)", "starting_structure": "a calculated one from the Open Quantum Materials Database"}, "ground_state": {"method": "r²SCAN+U", "program": "dft", "energy_above_hull_meV_per_atom": 11}, "notes_on_the_results": {"notes": ["By their coarse meshes of k-points, the list's energies can be several meV off.", "Spins are parallel out to 2.84 Å, and opposed in half of the Cu1–Cu2 pairs at 3.00 Å and in all of the Cu1–Cu1 pairs at 3.20 Å. The spins form (010) layers 1.6 Å apart, two up and two down.", "This is the lowest state found from 15 collinear starts. The list's distances and energies, per Cu, are from rougher runs with fewer k-points, on the structure relaxed from parallel spins. With the two compared states relaxed and with the full k-points, this state lies 9.7 meV per Cu below parallel spins. In rougher runs, whose k-points may differ, another magnetic order has nearly the lowest one's energy, and a gap in r²SCAN+U that is about 0.4 eV narrower. The list leaves out further states, from −7.0 up.", "In its magnetic order, a distortion shifts atoms by up to 0.01 Å, which is averaged out in the structure that is given.", "The electrons with a U may settle in several states, and this is the lowest that a search found in this cell."]}}